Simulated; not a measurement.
{"formula": "CrFe6B2", "space_group": "Immm", "property": "band gap", "method": {"name": "HSE06, without phonons or spin–orbit coupling", "program": "dft", "known_error": "In our tests HSE06 closed several narrow gaps, of up to 0.3 eV, and an optical one of 0.75 eV. A zero can also be false where the real crystal has a lower symmetry."}, "notes": ["The remaining notes are on the crystal's structure and ground state.", "r²SCAN puts the magnetic metals Cr, Fe and Co too low in energy beside many of their compounds, so one that has been made can seem unstable, most of all where that element is among its competing phases.", "r²SCAN can give a metal moments that are too large, or that the real one lacks, and can choose the wrong order."], "values": {"band_gap_eV": 0.0}, "structure": {"cell": {"a": 6.719, "b": 7.086, "c": 7.729}, "sites": [["Cr", "2a", 0, 0, 0], ["Cr", "2c", 0.5, 0.5, 0], ["Fe", "8l", 0, 0.2206, 0.2483], ["Fe", "8m", 0.3002, 0, 0.32], ["Fe", "8n", 0.2906, 0.1978, 0], ["B", "4g", 0, 0.36, 0], ["B", "4j", 0.5, 0, 0.1122]], "relaxed_in": "r²SCAN", "starting_structure": "a calculated one from the Alexandria database"}, "ground_state": {"method": "r²SCAN", "program": "dft", "energy_above_hull_meV_per_atom": 161, "band_gap_eV": 0.0, "magnetic_order": "ferrimagnetic"}, "notes_on_the_results": {"notes": ["Neither spin has a gap at the Fermi level in HSE06."]}, "run_times": {"this_property": ["HSE06 single point with band energies (18 atoms, 96 k-points, bands at 12 k-points, spin-polarised): 2.7 min on 16 vCPUs (Intel Xeon).", "HSE06 single point (18 atoms, 96 k-points, spin-polarised): 3.1 min on 16 vCPUs (Intel Xeon).", "Together these used 94 vCPU-minutes."]}}